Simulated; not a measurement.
{"formula": "Na3Cr4F12", "space_group": "R-3", "property": "relaxed structure and formation energy", "method": {"name": "r²SCAN+U (U = 1 eV on Cr)", "program": "dft", "known_error": "On oxides and halides with a U in our tests, it missed measured formation enthalpies by 0.03 eV per atom and volumes by 1% on average. Its competing phases and elements may have used any of our builds. Put on one zero, their energies agreed within 0.13 meV per atom in nine of ten, but about one magnetic run in fifty ended in another state."}, "notes": ["A learned potential took the relaxation's first steps, and DFT finished it. No distortion of lower symmetry was looked for, except any that an order of spins or orbitals brings, so the crystal may be unstable against one.", "The hull is built from a list of measured and predicted phases of these elements, in the same method. Most of those were relaxed by a learned potential and then loosely by DFT, which in a few left the potential's cell as it was.", "The energies of the metals with a U, and of O₂, F₂ and Cl₂, each have a shift that is fitted to measured formation enthalpies.", "In our tests on fluorides of Cr and Co, the method favoured the metal's higher valence by about 0.2 eV per metal atom, which bears on the energy above the hull.", "A label such as Cr1 counts that element's sites, in the structure's order.", "The formation energy is relative to bcc Na, Cr's fitted energy and F₂'s fitted energy.", "Our list of phases has no other structure of this formula, so none was compared.", "In our tests on five chlorides and bromides, the gap in r²SCAN with a U was up to 1.5 eV too narrow. We have tested no fluoride, whose gap may be several eV too narrow.", "r²SCAN+U can choose the wrong magnetic order, or give one to a crystal that really has none."], "caution": "Some of these results are doubtful; see the notes after them.", "structure": {"cell": {"a": 11.144, "c": 6.915}, "sites": [["Na", "9d", 0.5, 0, 0.5], ["Cr", "3a", 0, 0, 0], ["Cr", "9e", 0.5, 0, 0], ["F", "18f", 0.028, 0.1561, 0.1552], ["F", "18f", 0.036, 0.2793, 0.5527]], "relaxed_in": "r²SCAN+U (U = 1 eV on Cr)", "before_relaxation": {"source": "a calculated one from the Alexandria database", "space_group": "R-3", "cell": {"a": 11.334, "c": 7.062}, "sites": [["Na", "9d", 0.5, 0, 0.5], ["Cr", "3a", 0, 0, 0], ["Cr", "9e", 0.5, 0, 0], ["F", "18f", 0.0262, 0.155, 0.1536], ["F", "18f", 0.0329, 0.2762, 0.5541]]}}, "values": {"formation_energy_eV_per_atom": -2.863, "energy_above_hull_meV_per_atom": 49, "band_gap_eV": 1.11, "gap_is_direct": false, "least_direct_gap_eV": 1.28, "density_g_per_cm3": 3.38, "volume_Å3_per_atom": 13.05, "magnetic_order": "ferromagnetic", "kind_of_order_is_decided_in_this_method": true, "net_moment_μB_per_formula_unit": 15.0, "dimensions_of_bonding": 3, "is_polar": false, "nearest_neighbours_Å": {"Cr–F": 1.93, "Na–F": 2.23}, "neighbours": {"Na": "8 F (4 at 2.23 to 2.32 and 4 at 2.71 to 2.86 Å) [4 more F at 3.31 to 3.35 Å]", "Cr1": "6 F at 1.93 Å [CrF₆ octahedron]", "Cr2": "6 F (2 at 1.98, 2 at 2.11 and 2 at 2.18 Å) [CrF₆ octahedron, uneven bonds, angles 84 to 96°]", "F1": "2 Cr at 1.93 and 2.18 Å and 2 Na at 2.23 and 2.86 Å", "F2": "2 Cr at 1.98 and 2.11 Å and 2 Na at 2.32 and 2.71 Å"}, "shortest_distances_of_other_pairs_Å": {"Na–Cr": 3.42, "Na–Na": 3.96, "Cr–Cr": 3.96}, "lowest_mixture_of_other_formulas": [{"formula": "NaCrF4", "space_group": "P2_1/c", "share_of_atoms": 0.947, "formation_energy_eV_per_atom": -3.074, "structure_is_from": "the Materials Project"}, {"formula": "Cr", "share_of_atoms": 0.053}], "energy_above_that_mixture_meV_per_atom": 49}, "notes_on_the_results": {"notes": ["Through its 8 F, Na shares edges with 4 Na and 8 Cr. Through its 6 F, each Cr shares edges with 6 Na, and corners with 6 Cr (Cr–F–Cr 148 to 151°).", "The lowest calculated mixture of competing phases rests on the fitted energy of Cr, with which that metal's compounds are usually off by 0.1 eV for each of its atoms, and seldom by over 0.3. Alloys and other metal-rich compounds of Cr are left out in r²SCAN+U, and one of them might lower the mixture.", "Occupations of the d shells' natural orbitals, out of 1 for each spin, with U = 1 eV on Cr: Cr1, majority 0.98 × 2, 0.97, 0.30 × 2 and minority 0.17 × 2, 0.08 × 3; Cr2, majority 0.99 × 2, 0.98, 0.93, 0.17 and minority 0.12, 0.08, 0.05, 0.04, 0.03.", "The electrons with a U may settle in several states, and this is the lowest that a search found in this cell.", "The band gap is indirect, from a point near k = (0, 0, 0.75) to Γ. Both edges of the gap belong to the majority spin. The least direct gap within one spin lies at a point near k = (0.55, −0.47, 0.17). Here k is in the reciprocal axes of the conventional cell."]}, "run_times": {"relaxation_and_ground_state": ["The learned potential PET-OMat, first guess at the structure, which DFT may not use (19 atoms): 11 s on 4 vCPUs (AMD EPYC).", "r²SCAN+U single point, 11 runs (spin-polarised): from 12 s (19 atoms, 3×3×3 k-mesh, light settings) to 34 s (38 atoms, 16 k-points, light settings) on 4 vCPUs (Intel Xeon), summing to 3.5 min.", "r²SCAN+U single point, 7 runs (spin-polarised): from 18 s (38 atoms, 16 k-points, light settings) to 2.7 min (38 atoms, 128 k-points) on 16 vCPUs (Intel Xeon), summing to 5.8 min.", "r²SCAN+U search for the lowest filling of the orbitals, 2 runs (19 atoms, 3×3×3 k-mesh, spin-polarised, light settings): 13 to 30 s each on 4 vCPUs (Intel Xeon).", "r²SCAN+U search for the lowest filling of the orbitals (38 atoms, 8 k-points, spin-polarised, light settings): 1.7 min on 16 vCPUs (Intel Xeon).", "r²SCAN+U relaxation, 14 runs (spin-polarised): from 21 s (19 atoms, 80 k-points, 5 steps) to 6.0 min (76 atoms, 18 k-points, 5 steps) on 16 vCPUs (Intel Xeon), summing to 35 min.", "r²SCAN+U single point with band energies, 2 runs (19 atoms, 256 k-points, spin-polarised): 25 s (bands at 41 k-points) and 29 s (bands at 47 k-points) on 16 vCPUs (Intel Xeon).", "Together these used 12 vCPU-hours."]}}